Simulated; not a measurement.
{"formula": "Fe2ZrAl", "space_group": "Fm-3m", "property": "relaxed structure and formation energy", "method": {"name": "r²SCAN", "program": "dft", "known_error": "On magnetic metals in our tests, it missed measured formation enthalpies by 0.08 eV per atom and volumes by 2% on average. Its competing phases and elements may have used any of our builds. Put on one zero, their energies agreed within 0.13 meV per atom in nine of ten, but about one magnetic run in fifty ended in another state."}, "notes": ["A learned potential took the relaxation's first steps, and DFT finished it. No distortion of lower symmetry was looked for, except any that an order of spins or orbitals brings, so the crystal may be unstable against one.", "The hull is built from a list of measured and predicted phases of these elements, in the same method. Most of those were relaxed by a learned potential and then loosely by DFT, which in a few left the potential's cell as it was.", "In our tests the cohesive energies of 22 transition metals missed by 0.4 eV per atom on average, and a compound carries its elements' errors in proportion.", "The states at the Fermi level are averaged over about 0.1 eV.", "Our list of phases has no other structure of this formula, so none was compared.", "r²SCAN puts the magnetic metals Cr, Fe and Co too low in energy beside many of their compounds, so one that has been made can seem unstable, most of all where that element is among its competing phases. In our tests, the formation energies of CoSb, Co₂P, Zr₂Co, HfCo₂, FeGe, FeSi and Cr₃Si lay about 0.1 to 0.2 eV per atom above measured ones, but those of Pt's alloys with Cr or Fe (CrPt₃, FePt, FePt₃ and Fe₃Pt) lay about as far below.", "r²SCAN can give a metal moments that are too large, or that the real one lacks, and can choose the wrong order."], "caution": "Some of these results are doubtful; see the notes after them.", "values": {"formation_energy_eV_per_atom": -0.147, "energy_above_hull_meV_per_atom": 170, "cohesive_energy_eV_per_atom": 4.8, "band_gap_eV": 0.0, "states_at_fermi_level_per_eV_per_atom": 0.98, "unenhanced_sommerfeld_coefficient_mJ_per_K2_per_mol_of_atoms": 2.31, "density_g_per_cm3": 6.46, "volume_Å3_per_atom": 14.78, "magnetic_order": "antiferromagnetic", "kind_of_order_is_decided_in_this_method": true, "net_moment_μB_per_formula_unit": 0.0, "dimensions_of_bonding": 3, "is_polar": false, "nearest_neighbours_Å": {"Fe–Al": 2.68, "Fe–Zr": 2.68}, "neighbours": {"Fe": "4 Zr at 2.68 Å, 4 Al at 2.68 Å and 6 Fe at 3.09 Å", "Zr": "8 Fe at 2.68 Å and 6 Al at 3.09 Å", "Al": "8 Fe at 2.68 Å and 6 Zr at 3.09 Å"}, "lowest_mixture_of_other_formulas": [{"formula": "Zr2Fe3Al", "space_group": "P6_3/mmc", "share_of_atoms": 0.562, "formation_energy_eV_per_atom": -0.31, "structure_is_from": "the Materials Project"}, {"formula": "Fe3Al", "space_group": "R-3m", "share_of_atoms": 0.25, "formation_energy_eV_per_atom": -0.188, "structure_is_from": "our own calculations"}, {"formula": "Zr2FeAl3", "space_group": "P6_3/mmc", "share_of_atoms": 0.188, "formation_energy_eV_per_atom": -0.508, "structure_is_from": "Alexandria"}], "energy_above_that_mixture_meV_per_atom": 170}, "structure": {"cell": {"a": 6.183}, "sites": [["Fe", "8c", 0.25, 0.25, 0.25], ["Zr", "4a", 0, 0, 0], ["Al", "4b", 0.5, 0.5, 0.5]], "relaxed_in": "r²SCAN", "before_relaxation": {"source": "a calculated one from the Open Quantum Materials Database", "space_group": "Fm-3m", "cell": {"a": 6.042}, "sites": [["Fe", "8c", 0.25, 0.25, 0.25], ["Zr", "4a", 0, 0, 0], ["Al", "4b", 0.5, 0.5, 0.5]]}}, "notes_on_the_results": {"notes": ["The formation energy is relative to ferromagnetic bcc Fe, ω-Zr (lower in r²SCAN than its usual form) and fcc Al.", "The relaxed crystal is itself among the listed phases, one built by analogy with a form of Ni₂ZrAl.", "In its magnetic order, a distortion strains the crystal by up to 1.7%, which is averaged out in the structure that is given."]}, "run_times": {"relaxation_and_ground_state": ["The learned potential PET-OMat, first guess at the structure, which DFT may not use (4 atoms): 7 s on 4 vCPUs (Intel Xeon).", "r²SCAN single point, 3 runs (spin-polarised): from 11 s (4 atoms, 6×6×6 k-mesh) to 46 s (8 atoms, 512 k-points, light settings) on 4 vCPUs (Intel Xeon), summing to 71 s.", "r²SCAN relaxation (4 atoms, 9×9×9 k-mesh, spin-polarised, 6 steps): 16 s on 4 vCPUs (Intel Xeon).", "r²SCAN relaxation, 4 runs (spin-polarised): from 10 s (4 atoms, 15×15×15 k-mesh, 5 steps) to 35 s (8 atoms, 338 k-points, 11 steps) on 16 vCPUs (Intel Xeon), summing to 70 s.", "r²SCAN single point, 8 runs (light settings): from 7 s (4 atoms, 9×9×9 k-mesh) to 46 s (8 atoms, 512 k-points, spin-polarised) on 4 vCPUs (Intel Xeon), summing to 2.6 min.", "r²SCAN single point, 2 runs (8 atoms, spin-polarised): 20 s (864 k-points) and 48 s (2,048 k-points) on 16 vCPUs (Intel Xeon).", "r²SCAN single point with band energies (8 atoms, 2,048 k-points, bands at 186 k-points, spin-polarised): 36 s on 16 vCPUs (Intel Xeon).", "Together these used 63 vCPU-minutes."]}}